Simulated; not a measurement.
{"property": "hyperfine couplings of a paramagnetic defect, as ESR and ENDOR would see them", "host": "zircon, ZrSiO₄", "formula": "ZrSiO4", "defect": "Al on a site of Si next to P on a site of Si", "symbol": "Al_Si–P_Si", "charge": 1, "spin_S": "1/2", "method": "Every coupling is calculated by DFT, and not measured, in the plane-wave PAW program VASP 6.6.1 (a patched build), with the tensors as in Szász, Hornos, Marsman and Gali (Phys. Rev. B 88, 075202). Each is under its method's name: the screened hybrid HSE06; DD-PBE0, an unscreened hybrid with a share of 1/ε∞ = 0.257 of exact exchange (with ε∞ from r²SCAN in our DFT code); the meta-GGA r²SCAN; or the GGA PBEsol. With less exact exchange a trapped carrier tends to spread further. The cell has 180 sites, on r²SCAN's lattice from our DFT code, with the Γ point alone, a cutoff of 400 eV and the PAW files Al_GW, O, P_GW, Si_GW and Zr_sv_GW. The starting structure and the spin came from an earlier search over sites, shapes and spins, in r²SCAN and HSE06 in our DFT code. HSE06 relaxed it at that spin, aiming at forces under 0.05 eV/Å. Each method was then made self-consistent at that one structure and spin, from HSE06's orbitals. The contact term includes VASP's perturbative term for the core's polarisation at O, which VASP finds with a GGA's potential in every method. It leaves out the frozen core's polarisation at Al, P, Si and Zr. The calculation is scalar-relativistic, with no spin–orbit coupling, and so has no g shift and no orbital term. It has no vibrations either. Nuclear spins, moments and abundances are from EasySpin's table, after Stone (IAEA INDC(NDS)-0658 and 0650).", "lab_check": "For nuclei other than transition-metal guests' own, the method passed its check against 73 measured couplings of 45 centres: HSE06's median error in a coupling's size was 7%, with 65 within 30%. DD-PBE0's was 7%, r²SCAN's 10% and PBEsol's 19%. HSE06's median error in 16 measured quadrupole couplings' sizes was 8%, and 58 of 71 centres had the point group of their source's model. Signs weren't checked, and many of the measured values were read from abstracts or from others' tables. Another 8 measured centres have no finished calculation.", "known_error": "In tests in HSE06 on a few centres, the largest coupling of the atom with the most spin changed by up to 7% in a cell twice as large (5 centres, in SiC, AlN, Si₃N₄ and HfO₂), by up to 3% with a higher cutoff and finer grids (9 centres), and by under 1% when relaxed further (10). In the first two of those tests, weaker couplings changed by up to 11% and 6%. All of those were at the Γ point. For five more centres in smaller cells of InGaZnO₄, In₂O₃ and ZnO, three of them at a mean-value point, the higher cutoff and finer grids changed none by over 4%. In narrower gaps the spin reaches further, and the errors are larger: for Se⁺ in Si, in PBEsol, 512 sites on a mesh changed the nearest Si's coupling by about 20%, and a weaker one by over a factor of two. Each PAW file was tested on a few small radicals or free ions, against all-electron X2C in PySCF in the same functional, with the coupling's operator by our own code. Each isotope below has VASP's error in a for the worst test with s-like spin, and for the worst with pure p or d spin, whose a comes from polarisation alone, where there was such a test. Those errors are percentages of the all-electron HSE06 value, and a positive one lies on the side away from zero. With p or d spin, much of r²SCAN's and PBEsol's difference from HSE06 in a is this error in the core's treatment, so b and the atoms' spins compare the functionals more fairly. The field gradients weren't tested in that way. Quadrupole couplings of B, Zn, Ga, Ge and In may be somewhat off. Searching 61 defects again, with three times the random moves, found a lower state at 7 of their 183 stable charges (4%).", "definitions": "Couplings are for H = S·A·I, with the state's whole spin S, and include the sign of the isotope's magnetic moment. The isotropic part a is the contact term. The axial part b is half of the dipolar principal value of largest size, so an axial tensor has a + 2b along its axis and a − b across it. At g = 2, 28.0 MHz splits a line by 1 mT. Vzz is the electric field gradient's principal value of largest size, and η is |Vxx − Vyy|/|Vzz|. In the methods other than HSE06, b and Vzz are from the principal values whose axes lie nearest to HSE06's. An atom's spin is the net spin, in electrons, of all the space that is nearer to it than to any other atom, so a vacancy's is shared among its neighbours. The parts by angular momentum are those within its PAW sphere, which misses much of a diffuse orbital and can take in some of a neighbour's. Places are in Å from the defect's middle. They and the axes are in the Cartesian frame of the primitive cell below. A small v is a vacancy.", "notes": ["The quadrupole coupling of Al may be somewhat too small, through its PAW file.", "A small a of Zr is rough, and wasn't used in finding the point group. The couplings were calculated with VASP's fine grid doubled. "], "structure_in_HSE06": {"in_words": "One Al lies on a 4-fold site of Si, with 4 O at 1.71 to 1.81 Å. One P lies on a 4-fold site of Si, with 4 O at 1.54 Å. Those two atoms are 3.47 Å apart.", "atoms_as_element_x_y_z_spin": ["Al 0.00 1.58 -0.72 0.00", "P 0.00 -1.58 0.72 0.00", "O 1.18 -1.56 -0.27 0.00", "O -1.18 -1.56 -0.27 0.00", "O 0.00 -2.76 1.71 0.00", "O 0.00 -0.41 1.73 0.00", "O 0.00 0.44 -1.99 0.01", "O -1.27 1.72 0.41 0.02", "O 1.27 1.72 0.41 0.02", "O 0.00 2.98 -1.88 0.85", "Zr 0.00 1.80 2.21 0.00"]}, "spin_on_all_atoms_by_element": {"HSE06": {"Al": -0.01, "O": 1.03, "P": 0.0, "Si": 0.0, "Zr": -0.02}, "DD-PBE0": {"Al": -0.01, "O": 1.03, "P": 0.0, "Si": 0.0, "Zr": -0.02}, "r²SCAN": {"Al": -0.01, "O": 1.04, "P": 0.0, "Si": 0.0, "Zr": -0.03}, "PBEsol": {"Al": -0.01, "O": 1.04, "P": 0.0, "Si": -0.01, "Zr": -0.03}}, "isotopes": {"²⁷Al": {"I": "5/2", "γ/2π_MHz/T": 11.103, "Q_barn": 0.1466, "natural_abundance_percent": 100.0, "tests_on_radicals": {"with s-like spin": {"all_electron_a_in_HSE06_MHz": 640, "VASP's_error_percent": {"HSE06": -1, "r²SCAN": -5, "PBEsol": 0}}, "with pure p spin": {"all_electron_a_in_HSE06_MHz": -118, "VASP's_error_percent": {"HSE06": 4, "r²SCAN": 11, "PBEsol": -4}}, "VASP's_error_in_b_in_HSE06_percent": 0}}, "³¹P": {"I": "1/2", "γ/2π_MHz/T": 17.251, "natural_abundance_percent": 100.0, "tests_on_radicals": {"with s-like spin": {"all_electron_a_in_HSE06_MHz": 1159, "VASP's_error_percent": {"HSE06": 2, "r²SCAN": -4, "PBEsol": 3}}, "with pure p spin": {"all_electron_a_in_HSE06_MHz": 131, "VASP's_error_percent": {"HSE06": 14, "r²SCAN": -21, "PBEsol": 31}}, "VASP's_error_in_b_in_HSE06_percent": -1}}, "¹⁷O": {"I": "5/2", "γ/2π_MHz/T": -5.774, "Q_barn": -0.0256, "natural_abundance_percent": 0.038, "tests_on_radicals": {"with s-like spin": {"all_electron_a_in_HSE06_MHz": -275, "VASP's_error_percent": {"HSE06": 3, "r²SCAN": 15, "PBEsol": 6}}, "with pure p spin": {"all_electron_a_in_HSE06_MHz": -58.8, "VASP's_error_percent": {"HSE06": 5, "r²SCAN": 69, "PBEsol": 19}}, "VASP's_error_in_b_in_HSE06_percent": 2}}, "⁹¹Zr": {"I": "5/2", "γ/2π_MHz/T": -3.975, "Q_barn": -0.176, "natural_abundance_percent": 11.22, "tests_on_radicals": {"with pure d spin": {"all_electron_a_in_HSE06_MHz": 241, "VASP's_error_percent": {"HSE06": 16, "r²SCAN": 58}}, "with s-like spin": {"all_electron_a_in_HSE06_MHz": -255, "VASP's_error_percent": {"HSE06": -12, "r²SCAN": -9, "PBEsol": -10}}, "VASP's_error_in_b_in_HSE06_percent": 0}}, "²⁹Si": {"I": "1/2", "γ/2π_MHz/T": -8.465, "natural_abundance_percent": 4.6832, "tests_on_radicals": {"with s-like spin": {"all_electron_a_in_HSE06_MHz": -416, "VASP's_error_percent": {"HSE06": 1, "r²SCAN": -5, "PBEsol": 2}}, "with pure p spin": {"all_electron_a_in_HSE06_MHz": -145, "VASP's_error_percent": {"HSE06": 3, "r²SCAN": -15, "PBEsol": 8}}, "VASP's_error_in_b_in_HSE06_percent": -1}}}, "about_the_shells": "No symmetry was imposed on the runs. The approximate point group has those of the crystal's operations that keep the nearby atoms within 0.07 Å (0.2 Å in a flexible network, if its bonds match), and the main spins and their couplings within 15%, in HSE06 or on a mesh if one was run. Spins and tensors are averaged over it, since the supercell and its k-point often have less symmetry than the defect. Where they split like nuclei by more than that, the group found is too low. A shell is the nuclei of one element that lie about as far from the defect's middle and whose principal values match within about 5% of the largest, by symmetry or by chance. Its values are their mean, and its place, neighbours and axis are those of one of them. Only the defect's own atoms, those with the most spin and the most strongly coupled are given, and none that lies nearly as close to the defect's image in the next cell. The values are for one frozen structure, whose spin can be gathered on fewer atoms than ESR finds. A real centre that hops or tunnels between like distortions shows their average, and one on another of the host's sites may differ.", "approximate_point_group": "Cs", "shells": [{"nucleus": "²⁷Al", "count": 1, "role": "the defect's own", "place_Å": "0.00 1.58 -0.72", "from_the_nearest_atom_with_the_most_spin_Å": 1.81, "neighbours": "4 O at 1.71 to 1.81 Å", "spin_on_each_atom": {"HSE06": -0.005, "DD-PBE0": -0.005, "r²SCAN": -0.008, "PBEsol": -0.005}, "spin_in_its_sphere_in_HSE06": {"s": -0.003, "p": -0.006}, "isotropic_a_MHz": {"HSE06": -22.0, "DD-PBE0": -21.9, "r²SCAN": -22.9, "PBEsol": -18.2}, "axial_b_MHz": {"HSE06": 1.44, "DD-PBE0": 1.45, "r²SCAN": 1.11, "PBEsol": 0.79}, "principal_values_in_HSE06_MHz": [-23.8, -23.0, -19.1], "axis_of_b_in_HSE06": "0.00 -0.68 0.74", "quadrupole_coupling_eQVzz/h_MHz": {"HSE06": -12.9, "DD-PBE0": -12.9, "r²SCAN": -11.9, "PBEsol": -11.6}, "η_in_HSE06": 1.0}, {"nucleus": "³¹P", "count": 1, "role": "the defect's own", "place_Å": "0.00 -1.58 0.72", "from_the_nearest_atom_with_the_most_spin_Å": 5.24, "neighbours": "4 O at 1.54 Å", "spin_on_each_atom": {"HSE06": 0.0, "DD-PBE0": 0.0, "r²SCAN": 0.0, "PBEsol": 0.0}, "isotropic_a_MHz": {"HSE06": -0.05, "DD-PBE0": -0.05, "r²SCAN": -0.34, "PBEsol": -0.91}, "axial_b_MHz": {"HSE06": 0.21, "DD-PBE0": 0.21, "r²SCAN": 0.19, "PBEsol": 0.16}, "principal_values_in_HSE06_MHz": [0.37, -0.28, -0.25], "axis_of_b_in_HSE06": "0.00 0.86 -0.51"}, {"nucleus": "¹⁷O", "count": 1, "role": "the one with the most spin in HSE06", "place_Å": "0.00 2.98 -1.88", "neighbours": "1 Al at 1.81 Å and 2 Zr at 2.23 to 2.34 Å", "spin_on_each_atom": {"HSE06": 0.853, "DD-PBE0": 0.861, "r²SCAN": 0.699, "PBEsol": 0.495}, "spin_in_its_sphere_in_HSE06": {"s": 0.012, "p": 0.676}, "isotropic_a_MHz": {"HSE06": -47.4, "DD-PBE0": -48.0, "r²SCAN": -82.7, "PBEsol": -18.4}, "core's_part_of_a_in_HSE06_MHz": 106, "axial_b_MHz": {"HSE06": -126, "DD-PBE0": -127, "r²SCAN": -105, "PBEsol": -71.8}, "principal_values_in_HSE06_MHz": [-299, 79.7, 77.6], "axis_of_b_in_HSE06": "1.00 0.00 0.00", "quadrupole_coupling_eQVzz/h_MHz": {"HSE06": -14.6, "DD-PBE0": -14.8, "r²SCAN": -11.6, "PBEsol": -7.03}, "η_in_HSE06": 0.17}, {"nucleus": "¹⁷O", "count": 2, "place_Å": "2.06 1.78 -3.32", "from_the_nearest_atom_with_the_most_spin_Å": 2.79, "neighbours": "1 Si at 1.63 Å and 2 Zr at 2.12 to 2.31 Å", "spin_on_each_atom": {"HSE06": 0.031, "DD-PBE0": 0.03, "r²SCAN": 0.042, "PBEsol": 0.045}, "spin_in_its_sphere_in_HSE06": {"s": 0.001, "p": 0.028}, "isotropic_a_MHz": {"HSE06": -5.5, "DD-PBE0": -5.5, "r²SCAN": -6.76, "PBEsol": -2.99}, "core's_part_of_a_in_HSE06_MHz": 4.61, "axial_b_MHz": {"HSE06": -5.8, "DD-PBE0": -5.65, "r²SCAN": -7.38, "PBEsol": -7.28}, "principal_values_in_HSE06_MHz": [-17.1, 0.38, 0.23], "axis_of_b_in_HSE06": "-0.61 0.61 0.51", "quadrupole_coupling_eQVzz/h_MHz": {"HSE06": 2.87, "DD-PBE0": 2.86, "r²SCAN": 2.54, "PBEsol": 2.29}, "η_in_HSE06": 0.87}, {"nucleus": "⁹¹Zr", "count": 1, "place_Å": "0.00 5.17 -2.31", "from_the_nearest_atom_with_the_most_spin_Å": 2.23, "neighbours": "8 O at 2.07 to 2.30 Å", "spin_on_each_atom": {"HSE06": -0.01, "DD-PBE0": -0.009, "r²SCAN": -0.011, "PBEsol": -0.009}, "spin_in_its_sphere_in_HSE06": {"s": -0.002, "p": -0.001, "d": -0.007}, "isotropic_a_MHz": {"HSE06": 8.36, "DD-PBE0": 8.31, "r²SCAN": 7.11, "PBEsol": 5.85}, "axial_b_MHz": {"HSE06": 0.6, "DD-PBE0": 0.61, "r²SCAN": 0.53, "PBEsol": 0.34}, "principal_values_in_HSE06_MHz": [9.56, 7.82, 7.7], "axis_of_b_in_HSE06": "0.00 0.97 -0.25", "quadrupole_coupling_eQVzz/h_MHz": {"HSE06": 16.1, "DD-PBE0": 16.3, "r²SCAN": 14.2, "PBEsol": 11.3}, "η_in_HSE06": 0.85}, {"nucleus": "⁹¹Zr", "count": 1, "place_Å": "0.00 1.68 -3.83", "from_the_nearest_atom_with_the_most_spin_Å": 2.34, "neighbours": "8 O at 2.12 to 2.34 Å", "spin_on_each_atom": {"HSE06": -0.011, "DD-PBE0": -0.01, "r²SCAN": -0.011, "PBEsol": -0.009}, "spin_in_its_sphere_in_HSE06": {"s": -0.001, "p": -0.001, "d": -0.007}, "isotropic_a_MHz": {"HSE06": 7.43, "DD-PBE0": 6.52, "r²SCAN": 5.66, "PBEsol": 4.57}, "axial_b_MHz": {"HSE06": 0.36, "DD-PBE0": 0.36, "r²SCAN": 0.44, "PBEsol": 0.33}, "principal_values_in_HSE06_MHz": [8.15, 7.21, 6.92], "axis_of_b_in_HSE06": "0.00 0.61 0.79", "quadrupole_coupling_eQVzz/h_MHz": {"HSE06": -20.8, "DD-PBE0": -21.1, "r²SCAN": -17.3, "PBEsol": -13.0}, "η_in_HSE06": 0.5}, {"nucleus": "²⁹Si", "count": 1, "place_Å": "0.00 5.06 0.71", "from_the_nearest_atom_with_the_most_spin_Å": 3.32, "neighbours": "4 O at 1.63 Å", "spin_on_each_atom": {"HSE06": -0.001, "DD-PBE0": -0.001, "r²SCAN": -0.001, "PBEsol": -0.001}, "isotropic_a_MHz": {"HSE06": 1.44, "DD-PBE0": 1.37, "r²SCAN": 2.9, "PBEsol": 3.31}, "axial_b_MHz": {"HSE06": -0.32, "DD-PBE0": -0.33, "r²SCAN": -0.27, "PBEsol": -0.21}, "principal_values_in_HSE06_MHz": [1.86, 1.66, 0.79], "axis_of_b_in_HSE06": "0.00 0.57 0.82"}, {"nucleus": "²⁹Si", "count": 2, "place_Å": "3.30 1.74 -2.26", "from_the_nearest_atom_with_the_most_spin_Å": 3.54, "neighbours": "4 O at 1.62 to 1.63 Å", "spin_on_each_atom": {"HSE06": 0.0, "DD-PBE0": 0.0, "r²SCAN": -0.001, "PBEsol": -0.001}, "isotropic_a_MHz": {"HSE06": 1.21, "DD-PBE0": 1.17, "r²SCAN": 1.82, "PBEsol": 2.04}, "axial_b_MHz": {"HSE06": -0.32, "DD-PBE0": -0.32, "r²SCAN": -0.26, "PBEsol": -0.17}, "principal_values_in_HSE06_MHz": [1.57, 1.49, 0.58], "axis_of_b_in_HSE06": "0.92 -0.37 -0.08"}], "agreement_between_methods": {"about": "Each is against HSE06. The overlap is 1 − Σ|s − s′|/Σ(|s| + |s′|) over all atoms, and is 1 where their spins are the same. The counts and the mean are over the shells above that have a principal value of 5 MHz or more in HSE06, and the mean is of the changes' sizes, in the principal value whose axis lies nearest to that of HSE06's largest. DD-PBE0 has nearly HSE06's share of exact exchange in this host, so their agreement is little test.", "DD-PBE0": {"overlap_of_the_atoms'_spins": 0.99, "shells_with_the_same_sign_of_a": "5 of 5", "same_strongest_shell": true, "mean_change_in_the_largest_principal_value_percent": 3}, "r²SCAN": {"overlap_of_the_atoms'_spins": 0.84, "shells_with_the_same_sign_of_a": "5 of 5", "same_strongest_shell": true, "mean_change_in_the_largest_principal_value_percent": 13}, "PBEsol": {"overlap_of_the_atoms'_spins": 0.65, "shells_with_the_same_sign_of_a": "5 of 5", "same_strongest_shell": true, "mean_change_in_the_largest_principal_value_percent": 27}}, "host_crystal": {"space_group": "I4_1/amd", "primitive_cell_Å": ["3.3114 3.3114 2.9940", "-3.3114 -3.3114 2.9940", "3.3114 -3.3114 -2.9940"], "supercell_matrix": [[-3, -2, -2], [2, 0, -1], [0, -1, 2]], "nearest_image_Å": 13.8}, "run_times": ["a rough start in PBEsol or PBEsol+U, an HSE06 relaxation, and the couplings in HSE06 and then in the three other methods, in VASP (180 atoms): 17,675 s on 16 vCPUs (AMD EPYC)."]}